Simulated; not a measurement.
{"material": "amorphous Si₀.₆Ta₀.₄O₁.₈₉N₀.₂₁ on GaN", "family": "amorphous insulators on GaN and silicon carbide", "design": {"channel": "GaN", "host": "Si", "guest": "Ta", "share": 0.4, "nitrogen": 0.1}, "what": "one cell of amorphous Si₀.₆Ta₀.₄O₁.₈₉N₀.₂₁", "formula": "Ta14N8O65Si21", "method": "Quenched from the melt with the learned potential PET-MAD, which also gave the vibrations, and relaxed with its cell in r²SCAN (our DFT code). The gap with vibrations is from one snapshot, so its difference from the gap at rest is noisy. A gap is at Γ. It passes over one filled level for every 20 anions, and up to as many empty ones that are spread over fewer than ten atoms. The optical permittivity is from r²SCAN in VASP.", "check_against_measurements": {"summary": "Barriers for holes were compared with 18 photoemission values from three groups, mostly of simple oxides on GaN. A change of insulator within one group's values was 0.63 eV off, against 1.03 eV for predicting no change, but among the metal oxides alone it was hardly better than predicting no change. Barriers for electrons failed the same check (1.6 eV off, no better than no change), and oxynitrides, the interface's own dipole and the other properties are unchecked.", "properties": {"barrier for holes": {"bar": "missed, with an error in a change of 0.63 eV, where 0.5 was allowed and predicting no change gives 1.03", "least_change_taken_as_resolved": "0.65 eV"}}, "failed": {"barrier for electrons": "an error in a change of 1.63 eV, against a bar of 0.50 and 1.60 for predicting no change"}}, "known_limit": "Against 12 measured cases on GaN and SiC, ten of this method's conduction edges were within about 0.8 eV, as often high as low. MgO's was about 3 eV too low, and that of an oxide of Al and Ti 1.5 eV too high. So a change in the barrier for electrons between insulators was no better than predicting none.", "caveats": ["By our own rule, a cell is partly crystallised if its cations' strongest Bragg peak is over half a perfect crystal's. Glassy ones have 0.15 to 0.4 of it, and some lie between.", "The hybrid's gaps of these glasses can miss those of real films by about 2 eV either way. Silica's is 9.9 eV against a measured 8.9 (Afanas'ev and Stesmans, 2000), and MgO's barriers on GaN are 2.3 eV for holes and 0.1 for electrons, against a measured 1.2 and 2.8 (Supardan and colleagues, 2019)."], "quench_ps": 14.1, "partly_crystallised": false, "density_g_cm3": 4.279, "optical_permittivity_zz": 2.89, "gap_ev": {"r2scan": 3.786, "hse06": 4.807, "dielectric_dependent_pbe0": 6.442, "dielectric_dependent_pbe0_with_vibrations": 6.15}, "cations": {"Si": {"anions_around": 4.0, "median_bond_angstrom": 1.624}, "Ta": {"anions_around": 5.429, "median_bond_angstrom": 1.951}}, "largest_force_left_ev_angstrom": 0.038, "structure_from_learned_potential": {"lattice_angstrom": [[11.822, 0.0, 0.0], [0.0, 11.822, 0.0], [0.0, 0.0, 11.822]], "sites_fractional": [["Si", 0.7668, 0.1935, 0.9458], ["O", 0.5911, 0.5679, 0.5622], ["O", 0.0437, 0.2084, 0.1721], ["Si", 0.1067, 0.0476, 0.8995], ["O", 0.498, 0.9338, 0.2354], ["O", 0.8353, 0.5723, 0.2788], ["O", 0.4815, 0.3076, 0.0444], ["O", 0.092, 0.2676, 0.6371], ["O", 0.7611, 0.8006, 0.1639], ["O", 0.1112, 0.0481, 0.0341], ["N", 0.5394, 0.9441, 0.997], ["O", 0.9912, 0.9053, 0.5784], ["O", 0.8809, 0.4735, 0.603], ["O", 0.8261, 0.8659, 0.8027], ["Ta", 0.8438, 0.9796, 0.5383], ["Si", 0.1808, 0.3702, 0.6663], ["Ta", 0.1701, 0.5574, 0.1584], ["O", 0.1067, 0.1781, 0.853], ["Si", 0.6277, 0.5844, 0.6942], ["Ta", 0.5975, 0.5285, 0.4063], ["O", 0.9388, 0.0216, 0.1755], ["Si", 0.0653, 0.073, 0.1592], ["Si", 0.9718, 0.2951, 0.0922], ["O", 0.3116, 0.588, 0.8282], ["O", 0.3493, 0.1894, 0.9172], ["O", 0.1835, 0.565, 0.9995], ["O", 0.0151, 0.5583, 0.155], ["Ta", 0.024, 0.31, 0.8657], ["N", 0.72, 0.297, 0.624], ["O", 0.9112, 0.3192, 0.7546], ["O", 0.3139, 0.8511, 0.2721], ["O", 0.3583, 0.478, 0.1459], ["Si", 0.4145, 0.4233, 0.0249], ["Si", 0.8687, 0.9962, 0.8064], ["O", 0.5328, 0.127, 0.8545], ["Ta", 0.4974, 0.145, 0.0047], ["O", 0.3884, 0.3051, 0.2867], ["N", 0.9, 0.2465, 0.9783], ["O", 0.1896, 0.4417, 0.5464], ["Ta", 0.8696, 0.5331, 0.4506], ["Si", 0.722, 0.8174, 0.7276], ["O", 0.5696, 0.7251, 0.1268], ["Si", 0.3575, 0.4375, 0.2826], ["Si", 0.6524, 0.335, 0.7454], ["Ta", 0.049, 0.1847, 0.5005], ["Ta", 0.3989, 0.2071, 0.7722], ["O", 0.5192, 0.3087, 0.734], ["Si", 0.1389, 0.4259, 0.4168], ["N", 0.6702, 0.1721, 0.0528], ["O", 0.2177, 0.8929, 0.6537], ["Ta", 0.3455, 0.0054, 0.2381], ["Ta", 0.8578, 0.9005, 0.2436], ["Si", 0.2274, 0.4958, 0.8857], ["O", 0.4823, 0.5258, 0.9638], ["Si", 0.1234, 0.9272, 0.5591], ["O", 0.5531, 0.2451, 0.4329], ["O", 0.0649, 0.3684, 0.0173], ["O", 0.7915, 0.5651, 0.0801], ["O", 0.7467, 0.2119, 0.2934], ["O", 0.7354, 0.8811, 0.6064], ["O", 0.9969, 0.8197, 0.2497], ["O", 0.4024, 0.8981, 0.7934], ["O", 0.7072, 0.2804, 0.8576], ["O", 0.5121, 0.6197, 0.7558], ["N", 0.1337, 0.4292, 0.7954], ["O", 0.6093, 0.8498, 0.7966], ["O", 0.8193, 0.8989, 0.391], ["O", 0.4556, 0.7417, 0.9275], ["O", 0.3007, 0.3131, 0.6978], ["O", 0.1487, 0.0617, 0.5359], ["Ta", 0.1533, 0.8458, 0.2911], ["O", 0.7401, 0.0978, 0.4939], ["O", 0.7131, 0.0046, 0.1976], ["O", 0.869, 0.0565, 0.6827], ["O", 0.3454, 0.0792, 0.6925], ["O", 0.2161, 0.985, 0.8537], ["O", 0.7896, 0.0703, 0.8885], ["O", 0.8974, 0.3783, 0.1717], ["O", 0.1197, 0.2866, 0.4013], ["O", 0.0213, 0.4926, 0.4047], ["O", 0.6046, 0.4998, 0.2248], ["O", 0.6722, 0.471, 0.7551], ["O", 0.384, 0.1025, 0.3591], ["O", 0.3738, 0.0737, 0.1007], ["O", 0.9955, 0.9863, 0.8555], ["O", 0.8594, 0.6737, 0.487], ["Si", 0.4399, 0.6192, 0.8697], ["Si", 0.8856, 0.514, 0.1658], ["O", 0.9022, 0.2725, 0.5189], ["N", 0.7243, 0.4288, 0.4239], ["O", 0.1542, 0.8496, 0.447], ["N", 0.166, 0.005, 0.242], ["Si", 0.6824, 0.1443, 0.1935], ["O", 0.6506, 0.6674, 0.3496], ["Si", 0.8565, 0.3431, 0.6312], ["Si", 0.2943, 0.9613, 0.7448], ["Ta", 0.6823, 0.6277, 0.1906], ["Si", 0.4709, 0.2066, 0.3305], ["N", 0.2174, 0.468, 0.3012], ["O", 0.4382, 0.4991, 0.3733], ["O", 0.7218, 0.682, 0.7099], ["O", 0.5464, 0.1587, 0.2259], ["Si", 0.5025, 0.8629, 0.8796], ["O", 0.3063, 0.3997, 0.9447], ["O", 0.1861, 0.7009, 0.2071], ["Ta", 0.6008, 0.8843, 0.1317], ["Ta", 0.7139, 0.2524, 0.457], ["O", 0.9526, 0.0774, 0.4391]]}, "structure_after_r2scan": {"lattice_angstrom": [[11.947, -0.066, -0.329], [-0.066, 11.855, 0.031], [-0.329, 0.031, 11.722]], "sites_fractional": [["Si", 0.7688, 0.1959, 0.9492], ["O", 0.5947, 0.5687, 0.5566], ["O", 0.0487, 0.204, 0.1816], ["Si", 0.102, 0.052, 0.8991], ["O", 0.4976, 0.9238, 0.2287], ["O", 0.8392, 0.5712, 0.2777], ["O", 0.4823, 0.3146, 0.055], ["O", 0.0908, 0.2689, 0.6369], ["O", 0.7638, 0.7978, 0.1615], ["O", 0.1084, 0.0539, 0.0343], ["N", 0.5495, 0.9358, 0.9931], ["O", 0.9878, 0.9125, 0.5821], ["O", 0.8896, 0.4717, 0.6055], ["O", 0.8129, 0.8696, 0.8083], ["Ta", 0.8392, 0.9796, 0.5366], ["Si", 0.1783, 0.3723, 0.6705], ["Ta", 0.1665, 0.5558, 0.1549], ["O", 0.0994, 0.1832, 0.8546], ["Si", 0.6237, 0.5806, 0.6927], ["Ta", 0.6018, 0.5261, 0.4011], ["O", 0.9415, 0.0188, 0.1731], ["Si", 0.0673, 0.0697, 0.1606], ["Si", 0.9785, 0.2957, 0.1028], ["O", 0.3104, 0.5905, 0.8286], ["O", 0.3525, 0.1995, 0.9187], ["O", 0.1803, 0.5704, 0.9959], ["O", 0.0124, 0.5634, 0.1487], ["Ta", 0.0243, 0.3152, 0.8752], ["N", 0.7231, 0.2958, 0.6221], ["O", 0.913, 0.316, 0.7585], ["O", 0.3167, 0.848, 0.2932], ["O", 0.3562, 0.4801, 0.1491], ["Si", 0.4133, 0.4282, 0.0315], ["Si", 0.8624, 0.9977, 0.8103], ["O", 0.5298, 0.1312, 0.8639], ["Ta", 0.4941, 0.1553, 0.0136], ["O", 0.385, 0.2989, 0.2779], ["N", 0.9022, 0.2529, 0.9846], ["O", 0.1899, 0.4432, 0.5498], ["Ta", 0.8747, 0.5335, 0.4518], ["Si", 0.7119, 0.8212, 0.723], ["O", 0.5729, 0.7202, 0.1205], ["Si", 0.3544, 0.4318, 0.2836], ["Si", 0.6546, 0.3328, 0.7393], ["Ta", 0.044, 0.1883, 0.4988], ["Ta", 0.4013, 0.2106, 0.7729], ["O", 0.5225, 0.3026, 0.722], ["Si", 0.1379, 0.4287, 0.4171], ["N", 0.6735, 0.1771, 0.0531], ["O", 0.2106, 0.8974, 0.659], ["Ta", 0.3515, 0.995, 0.2364], ["Ta", 0.863, 0.8975, 0.2425], ["Si", 0.2263, 0.5013, 0.8866], ["O", 0.4826, 0.5261, 0.9677], ["Si", 0.1175, 0.9321, 0.5594], ["O", 0.5587, 0.2484, 0.4225], ["O", 0.0723, 0.3695, 0.0322], ["O", 0.788, 0.5555, 0.0777], ["O", 0.7515, 0.2134, 0.2929], ["O", 0.7338, 0.8759, 0.5989], ["O", 0.9988, 0.8166, 0.2498], ["O", 0.3921, 0.9028, 0.8051], ["O", 0.7089, 0.2789, 0.8552], ["O", 0.5048, 0.5971, 0.7481], ["N", 0.1308, 0.4314, 0.7968], ["O", 0.5963, 0.8631, 0.7733], ["O", 0.8252, 0.8942, 0.3895], ["O", 0.4731, 0.7366, 0.9111], ["O", 0.2995, 0.3198, 0.7065], ["O", 0.1439, 0.0657, 0.5331], ["Ta", 0.157, 0.8408, 0.2948], ["O", 0.7341, 0.0954, 0.4883], ["O", 0.7148, 0.0039, 0.1996], ["O", 0.8581, 0.0548, 0.6842], ["O", 0.3398, 0.0835, 0.6955], ["O", 0.2118, 0.9965, 0.8556], ["O", 0.7934, 0.0726, 0.8954], ["O", 0.9086, 0.3787, 0.1819], ["O", 0.1098, 0.2915, 0.4007], ["O", 0.0247, 0.5005, 0.4047], ["O", 0.6029, 0.4962, 0.22], ["O", 0.6761, 0.4684, 0.7512], ["O", 0.3954, 0.0967, 0.3531], ["O", 0.3774, 0.0669, 0.0974], ["O", 0.9922, 0.9854, 0.854], ["O", 0.8616, 0.6718, 0.4912], ["Si", 0.4429, 0.6133, 0.8639], ["Si", 0.8878, 0.5128, 0.1665], ["O", 0.8976, 0.2726, 0.519], ["N", 0.7287, 0.4297, 0.4223], ["O", 0.1454, 0.8522, 0.4507], ["N", 0.1707, 0.9965, 0.2386], ["Si", 0.6866, 0.1427, 0.1925], ["O", 0.6575, 0.6626, 0.3438], ["Si", 0.858, 0.3429, 0.6324], ["Si", 0.2878, 0.9683, 0.7509], ["Ta", 0.6839, 0.6212, 0.1852], ["Si", 0.4739, 0.2047, 0.3204], ["N", 0.2174, 0.4642, 0.3024], ["O", 0.4429, 0.4891, 0.3738], ["O", 0.7086, 0.6852, 0.7196], ["O", 0.5495, 0.1582, 0.2172], ["Si", 0.5065, 0.8635, 0.8713], ["O", 0.3036, 0.4045, 0.9489], ["O", 0.1867, 0.6982, 0.2069], ["Ta", 0.6049, 0.8787, 0.1316], ["Ta", 0.718, 0.2521, 0.4537], ["O", 0.9426, 0.0816, 0.4395]]}, "run_times": ["r²SCAN and HSE06 on the channel's crystal in our DFT code (4 atoms): 11 s on 16 vCPUs (Intel Xeon).", "melt, quench and vibrations of the glass with PET-MAD, 6 runs (108 atoms): 1,920 to 2,164 s each on 4 vCPUs (AMD EPYC).", "r²SCAN relaxation of the glass in our DFT code, 6 runs (108 atoms): 183 to 544 s each on 16 vCPUs (AMD EPYC, Intel Xeon).", "levels of the glass in our DFT code, once with HSE06 and twice with dielectric-dependent PBE0, 6 runs (108 atoms): 189 to 518 s each on 16 vCPUs (AMD EPYC, Intel Xeon).", "melt and quench of the insulator on the channel with PET-MAD, 10 runs (291 atoms): 767 to 2,018 s each on 16 vCPUs (AMD EPYC, Intel Xeon).", "r²SCAN relaxation of the stack in our DFT code, 10 runs (381 atoms): 426 to 1,284 s each on 16 vCPUs (AMD EPYC, Intel Xeon)."]}